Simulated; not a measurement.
{"formula": "Mg2Pd3Sn2", "space_group": "R3m", "property": "Mössbauer parameters", "of": {"nucleus": "119Sn"}, "method": {"name": "r²SCAN", "program": "dft", "known_error": "In our tests its isomer shifts missed 27 measured ones by 0.12 mm/s on average, and its splittings were typically a quarter off, and too large for tin(II)."}, "notes": ["The parameters are for atoms at rest. Velocities are for the γ ray of 23.87 keV. The splitting has the sign of eQVzz, for the excited level's tabulated quadrupole moment Q of −132 mb (Stone, IAEA, INDC(NDS)-0833, 2021). A site's number counts its element's sites in the structure's order.", "The isomer shift is against CaSnO₃ or SnO₂, from the density at the nucleus by a straight line that is fitted to the measured shifts of 27 sites. How well it ranks similar crystals hasn't been tested.", "Spin–orbit coupling is left out, which can move the gradients at and beside Sn. In our tests it moved some heavy elements' by next to nothing, and Bi's in Bi₂Se₃ by over half."], "structure": {"cell": {"a": 4.522, "c": 21.829}, "sites": [["Mg", "3a", 0, 0, 0], ["Mg", "3a", 0, 0, 0.4902], ["Pd", "3a", 0, 0, 0.1234], ["Pd", "3a", 0, 0, 0.6184], ["Pd", "3a", 0, 0, 0.8713], ["Sn", "3a", 0, 0, 0.2494], ["Sn", "3a", 0, 0, 0.7434]], "relaxed_in": "r²SCAN", "starting_structure": "a calculated one from the Open Quantum Materials Database"}, "values": {"sites": {"Sn1": {"isomer_shift_mm_per_s": 1.57, "quadrupole_splitting_mm_per_s": -0.57, "Vzz_1e21_V_per_m2": 6.86, "asymmetry": 0, "Vzz_axis": "along c (towards a neighbouring Pd)"}, "Sn2": {"isomer_shift_mm_per_s": 1.72, "quadrupole_splitting_mm_per_s": 0.57, "Vzz_1e21_V_per_m2": -6.89, "asymmetry": 0, "Vzz_axis": "along c (towards a neighbouring Pd)"}}, "mean_isomer_shift_mm_per_s": 1.65}, "ground_state": {"method": "r²SCAN", "program": "dft", "energy_above_hull_meV_per_atom": 0, "magnetic_order": "none"}, "notes_on_the_results": {"notes": ["By Löwdin's projections, Sn1's valence shell holds 1.48 s and 3.22 p electrons, of which the p orbital along the axis of Vzz holds 1.01 electrons, and the two across it 1.10 each on average; Sn2's valence shell holds 1.56 s and 3.32 p electrons, of which the p orbital along the axis of Vzz holds 1.14 electrons, and the two across it 1.09 each on average. These counts move charge from anions to cations, so they compare only between sites with like neighbours, and to about 0.03 electron. In our tests an imbalance of under 0.2 electron followed the gradient poorly. In a few test crystals an s electron was worth about +3.6 mm/s of shift, and a p electron −0.4."]}, "run_times": {"this_property": ["r²SCAN single point with electric field gradients (7 atoms, 2,916 k-points): 14 s on 16 vCPUs (AMD EPYC).", "r²SCAN single point with electric field gradients (7 atoms, 1,372 k-points): 26 s on 4 vCPUs (AMD EPYC).", "r²SCAN single point (7 atoms, 864 k-points): 35 s on 4 vCPUs (AMD EPYC).", "Together these used 7.8 vCPU-minutes."]}}